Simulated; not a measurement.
{"formula": "Sr4HfO6", "space_group": "R-3c", "property": "relaxed structure and formation energy", "method": {"name": "r²SCAN", "program": "dft", "known_error": "On oxides and halides in our tests, it missed measured formation enthalpies by 0.07 eV per atom and volumes by 1% on average. Its competing phases and elements may have used any of our builds. Put on one zero, their energies agreed within 0.13 meV per atom in nine of ten, but about one magnetic run in fifty ended in another state."}, "notes": ["A learned potential took the relaxation's first steps, and DFT finished it. No distortion of lower symmetry was looked for, except any that an order of spins or orbitals brings, so the crystal may be unstable against one.", "The values with spin–orbit coupling rest on a further run, with no atom moved. All the others leave it out.", "The hull is built from a list of measured and predicted phases of these elements, in the same method. Most of those were relaxed by a learned potential and then loosely by DFT, which in a few left the potential's cell as it was.", "In our tests the cohesive energies of 22 transition metals missed by 0.4 eV per atom on average, and a compound carries its elements' errors in proportion.", "A label such as Sr1 counts that element's sites, in the structure's order.", "The formation energy is relative to fcc Sr (ferromagnetic in r²SCAN, unlike the real metal; the moments lower that metal by about 8 meV per Sr atom), hcp Hf and O₂ molecules.", "Our list of phases has no other structure of this formula, so none was compared.", "The relaxed crystal is itself among the listed phases, one from the Materials Project.", "The gap in r²SCAN is typically 20 to 30% too narrow, by our tests."], "values": {"formation_energy_eV_per_atom": -3.216, "energy_above_hull_meV_per_atom": 66, "cohesive_energy_eV_per_atom": 6.0, "band_gap_eV": 4.33, "gap_is_direct": false, "least_direct_gap_eV": 4.39, "density_g_per_cm3": 6.02, "volume_Å3_per_atom": 15.66, "magnetic_order": "none", "formation_energy_with_spin_orbit_eV_per_atom": -3.216, "band_gap_with_spin_orbit_eV": 4.29, "least_direct_gap_with_spin_orbit_eV": 4.36, "dimensions_of_bonding": 3, "is_polar": false, "nearest_neighbours_Å": {"Hf–O": 2.1, "Sr–O": 2.48}, "neighbours": {"Sr1": "6 O at 2.48 Å [distorted SrO₆ trigonal prism]", "Sr2": "8 O at 2.60 to 2.90 Å", "Hf": "6 O at 2.10 Å [HfO₆ octahedron]", "O": "1 Hf at 2.10 Å and 5 Sr at 2.48 to 2.90 Å"}, "shortest_distances_of_other_pairs_Å": {"Sr–Hf": 3.03, "Sr–Sr": 3.54}, "lowest_mixture_of_other_formulas": [{"formula": "SrO", "space_group": "Fm-3m", "share_of_atoms": 0.545, "formation_energy_eV_per_atom": -2.976, "structure_is_from": "the Materials Project"}, {"formula": "SrHfO3", "space_group": "Pnma", "share_of_atoms": 0.455, "formation_energy_eV_per_atom": -3.652, "structure_is_from": "the Materials Project"}], "energy_above_that_mixture_meV_per_atom": 66}, "structure": {"cell": {"a": 9.924, "c": 12.12}, "sites": [["Sr", "6a", 0, 0, 0.25], ["Sr", "18e", 0.3572, 0, 0.25], ["Hf", "6b", 0, 0, 0], ["O", "36f", 0.0271, 0.1838, 0.3984]], "relaxed_in": "r²SCAN", "before_relaxation": {"source": "a calculated one from the Alexandria database", "space_group": "R-3c", "cell": {"a": 10.018, "c": 12.198}, "sites": [["Sr", "6a", 0, 0, 0.25], ["Sr", "18e", 0.356, 0, 0.25], ["Hf", "6b", 0, 0, 0], ["O", "36f", 0.0278, 0.1834, 0.3986]]}}, "notes_on_the_results": {"notes": ["Through its 6 O, Sr1 shares faces with 2 Hf, edges with 9 Sr, and corners with 6 Sr (Sr–O–Sr 169°). Through its 8 O, Sr2 shares faces with 4 Sr and 2 Hf, edges with 7 Sr, and corners with 6 Sr and 2 Hf. Through its 6 O, Hf shares faces with 8 Sr, and corners with 6 Sr.", "No moments survive from a start with parallel spins.", "The band gap is indirect, from Γ to the zone-boundary point k = (0.5, 0.5, 0). The least direct gap lies at the zone-boundary point k = (0.5, 0.5, 0). Here k is in the reciprocal axes of the conventional cell."]}, "run_times": {"relaxation_and_ground_state": ["The learned potential PET-MAD, first guess at the structure, which DFT may not use (22 atoms): 11 s on 4 vCPUs (AMD EPYC).", "r²SCAN single point, 3 runs (22 atoms): from 11 s (3×3×3 k-mesh) to 20 s (32 k-points, spin-polarised) on 4 vCPUs (AMD EPYC), summing to 50 s.", "r²SCAN relaxation (22 atoms, 32 k-points, 5 steps): 18 s on 4 vCPUs (AMD EPYC).", "r²SCAN single point with band energies, 2 runs (22 atoms, 32 k-points): 8 s (bands at 37 k-points) and 10 s (bands at 42 k-points) on 16 vCPUs (AMD EPYC).", "r²SCAN+SOC single point with band energies (22 atoms, 3×3×3 k-mesh, bands at 9 k-points): 12 s on 16 vCPUs (AMD EPYC).", "Together these used 13 vCPU-minutes."]}}